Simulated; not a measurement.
{"formula": "K3NpF6", "space_group": "P2_1/c", "property": "relaxed structure and formation energy", "method": {"name": "r²SCAN", "program": "dft", "known_error": "On compounds of Pa to Cm in our tests, with or without rVV10, it missed over 50 measured formation enthalpies by 0.07 to 0.08 eV per atom and 147 volumes by 2.2% on average."}, "notes": ["A learned potential took the relaxation's first steps, and DFT finished it. No distortion of lower symmetry was looked for, except any that an order of spins or orbitals brings, so the crystal may be unstable against one.", "The values with spin–orbit coupling rest on a further run, with no atom moved and the spins started along c. All the others leave it out. With Pa to Cm we haven't tested the coupling's effect on the formation energy against measurement, and it can differ much between functionals and between programs.", "The hull is built from a list of measured and predicted phases of these elements, in the same method. Most of those were relaxed by a learned potential and then loosely by DFT, which in a few left the potential's cell as it was.", "In our tests the cohesive energies of Th to Cm missed by up to 1 eV per atom.", "A label such as K1 counts that element's sites, in the structure's order.", "The formation energy is relative to bcc K, α-Np and F₂ molecules.", "Our list of phases has no other structure of this formula, so none was compared.", "A partly filled 5f shell has several states in r²SCAN, and a calculation can end in one that is up to 0.1 eV per atom above the lowest, with another gap and another ranking of the magnetic orders.", "The moments on neptunium are the spins alone, without the orbital moment, which opposes the spin and is usually as large or larger. The real moments on neptunium, and their order, may be quite different, or they may vanish.", "Neptunium has no stable isotope, so this crystal is radioactive.", "With spin–orbit coupling a gap in r²SCAN is usually too narrow, so it needn't be nearer the real one than the gap without.", "r²SCAN can choose the wrong magnetic order, or give one to a crystal that really has none."], "caution": "Some of these results are doubtful; see the notes after them.", "structure": {"cell": {"a": 6.417, "b": 6.663, "c": 10.907, "beta": 122.76}, "sites": [["K", "2a", 0, 0, 0], ["K", "4e", 0.2109, 0.0577, 0.7388], ["Np", "2d", 0.5, 0, 0.5], ["F", "4e", 0.1543, 0.1835, 0.4412], ["F", "4e", 0.2297, 0.7293, 0.4117], ["F", "4e", 0.4011, 0.0737, 0.2667]], "relaxed_in": "r²SCAN", "before_relaxation": {"source": "a calculated one from the Alexandria database", "space_group": "P2_1/c", "cell": {"a": 6.492, "b": 6.744, "c": 11.232, "beta": 124.14}, "sites": [["K", "2a", 0, 0, 0], ["K", "4e", 0.2232, 0.0523, 0.7401], ["Np", "2d", 0.5, 0, 0.5], ["F", "4e", 0.1591, 0.1788, 0.4487], ["F", "4e", 0.2449, 0.7246, 0.4183], ["F", "4e", 0.397, 0.0706, 0.2719]]}}, "values": {"formation_energy_eV_per_atom": -3.401, "energy_above_hull_meV_per_atom": 44, "cohesive_energy_eV_per_atom": 4.62, "band_gap_eV": 1.27, "gap_is_direct": true, "least_direct_gap_eV": 1.27, "density_g_per_cm3": 3.97, "volume_Å3_per_atom": 19.61, "magnetic_order": "ferromagnetic", "kind_of_order_is_decided_in_this_method": false, "net_moment_μB_per_formula_unit": 4.0, "formation_energy_with_spin_orbit_eV_per_atom": -3.373, "band_gap_with_spin_orbit_eV": 0.94, "dimensions_of_bonding": 3, "is_polar": false, "nearest_neighbours_Å": {"Np–F": 2.3, "K–F": 2.55}, "neighbours": {"K1": "6 F (2 at 2.55, 2 at 2.64 and 2 at 2.69 Å) [KF₆ octahedron, angles 81 to 99°]", "K2": "7 F at 2.64 to 3.18 Å [1 more F at 3.73 Å]", "Np": "6 F (2 at 2.30 and 4 at 2.32 Å) [NpF₆ octahedron, angles 85 to 95°]", "F1": "1 Np at 2.30 Å and 4 K (2 at 2.55 to 2.64 and 2 at 2.97 to 3.18 Å)", "F2": "1 Np at 2.32 Å and 3 K (2 at 2.64 and 1 at 2.77 Å)", "F3": "1 Np at 2.32 Å and 3 K (1 at 2.67 and 2 at 2.69 Å)"}, "shortest_distances_of_other_pairs_Å": {"K–K": 3.67, "K–Np": 3.81}, "lowest_mixture_of_other_formulas": [{"formula": "KNpF4", "space_group": "Cmmm", "share_of_atoms": 0.6, "formation_energy_eV_per_atom": -3.789, "structure_is_from": "Alexandria"}, {"formula": "KF", "space_group": "Fm-3m", "share_of_atoms": 0.4, "formation_energy_eV_per_atom": -2.929, "structure_is_from": "the Materials Project"}], "energy_above_that_mixture_meV_per_atom": 44}, "notes_on_the_results": {"notes": ["The lowest orders that were compared lie within 1 meV per magnetic atom of each other, so in this method the crystal would order only below about 10 K, if at all, unless other pairs of spins couple more strongly.", "The relaxed crystal is itself among the listed phases, one from Alexandria.", "The magnetic order is undecided, since the lowest states are too close to rank with confidence.", "The gap depends on the order: in r²SCAN and on the same k-points, another state, with opposed spins and no net moment, has a gap that is 0.06 eV wider.", "The band gap is direct, at Γ. Both edges of the gap belong to the majority spin. r²SCAN puts the filled 5f levels of neptunium too high and the empty ones too low, so the real gap may be much wider than r²SCAN's, as it was by 1.5 to 2 eV in our tests of three dioxides."]}, "run_times": {"relaxation_and_ground_state": ["The learned potential PET-OMat, first guess at the structure, which DFT may not use (20 atoms): 10 s on 4 vCPUs (AMD EPYC).", "r²SCAN single point, 6 runs (20 atoms, spin-polarised): from 54 s (18 k-points, light settings) to 2.0 min (24 k-points) on 4 vCPUs (Intel Xeon), summing to 7.2 min.", "r²SCAN single point, 9 runs (spin-polarised): from 17 s (40 atoms, 12 k-points, light settings) to 2.2 min (20 atoms, 96 k-points) on 16 vCPUs, summing to 8.2 min.", "r²SCAN relaxation (20 atoms, 60 k-points, spin-polarised, 8 steps): 5.4 min on 16 vCPUs (Intel Xeon).", "r²SCAN single point with band energies, 3 runs (20 atoms, spin-polarised): from 18 s (18 k-points, bands at 14 k-points) to 1.9 min (96 k-points, bands at 29 k-points) on 16 vCPUs, summing to 3.0 min.", "r²SCAN+SOC single point with band energies, 2 runs (20 atoms, 18 k-points): 2.2 min (bands at 14 k-points) and 19 min (with a search for the band edges over many further k-points) on 16 vCPUs.", "Together these used 11 vCPU-hours."]}}